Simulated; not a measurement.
{"formula": "CaAg4F7", "space_group": "P-1", "property": "magnetic ground state among collinear orders", "method": {"name": "r²SCAN", "program": "our DFT code", "known_error": "On oxides and halides that come out as metals without a U in our tests, it told rightly whether a magnet has a net moment or is an antiferromagnet in 25 of 44, and gave moments to 32 of 38 that have no magnetic order. Its competing phases and elements may have used any of our builds. Put on one zero, their energies agreed within 0.13 meV per atom in nine of ten, but about one magnetic run in fifty ended in another state."}, "notes": ["The moments are spins alone, and a site's is that within a sphere whose radius is about 0.4 of its atom's shortest bond.", "A label such as Ag1 counts that element's sites, in the structure's order.", "Without a U, r²SCAN can turn an insulating oxide or halide with moments into a metal.", "r²SCAN can give a metal moments that are too large, or that the real one lacks, and can choose the wrong order."], "caution": "Some of these results are doubtful; see the notes after them.", "structure": {"cell": {"a": 4.37, "b": 6.077, "c": 7.272, "alpha": 76.88, "beta": 88.74, "gamma": 80.48}, "sites": [["Ag", "2i", 0.1136, 0.7252, 0.4722], ["Ag", "2i", 0.428, 0.3357, 0.164], ["Ca", "1a", 0, 0, 0], ["F", "1d", 0.5, 0, 0], ["F", "2i", 0.0603, 0.846, 0.7455], ["F", "2i", 0.0905, 0.6468, 0.1843], ["F", "2i", 0.3873, 0.2791, 0.516]], "relaxed_in": "r²SCAN", "starting_structure": "a calculated one from the Alexandria database"}, "values": {"magnetic_order": "antiferromagnetic", "kind_of_order_is_decided_in_this_method": false, "net_moment_μB_per_formula_unit": 0.0, "site_moments_μB": {"Ag1": [0.3, -0.3], "F2": [0.03, -0.03], "F3": [0.04, -0.04], "F4": [0.1, -0.1]}, "list_of_orders": [{"order": "parallel spins", "energy_meV_per_magnetic_atom": 0}, {"order": "the ground state's order (spins opposed in all of the Ag1–Ag1 pairs at 3.00 Å and all at 6.93 Å)", "energy_meV_per_magnetic_atom": 0.6}, {"order": "spins opposed in none of the Ag1–Ag1 pairs at 3.00 Å and all at 6.93 Å", "energy_meV_per_magnetic_atom": 0.7}, {"order": "no moments", "energy_meV_per_magnetic_atom": 19.9}]}, "ground_state": {"method": "r²SCAN", "program": "our DFT code", "energy_above_hull_meV_per_atom": 88}, "repeats": [{"of": "relaxation and ground state", "report": ["VASP relaxed CaAg₄F₇ again in r²SCAN, from our DFT code's structure but with its own starting spins, with VASP's own PAW files and energies of the elements. Our DFT code's values are in brackets.", "It has space group P-1, with a = 4.369 Å (4.370 Å), b = 6.084 Å (6.077 Å), c = 7.263 Å (7.272 Å), α = 76.90° (76.88°), β = 88.71° (88.74°), γ = 80.41° (80.48°), and no atom shifted by more than 0.010 Å within the cell.", "Formation energy: −1.901 eV per atom (−1.890).", "Volume: 15.45 Å³ per atom (15.45).", "Gap: 0.00 eV (0.00).", "Net moment: 1.00 μB per formula unit (0.00).", "Largest site moment: 0.30 μB (0.30).", "Magnetism: undecided, since the lowest states are too close to rank with confidence. One has opposed spins and no net moment, and the results here are for another, which is ferromagnetic, with a net moment of 1.00 μB per formula unit (μ₀M = 0.063 T). The pairs that F bridges at over 140° are Ag–F–Ag at 4.37 Å (175°). The moments within atomic spheres, whose radii are about 0.4 of each atom's shortest bond and so grow with it, are Ag1 0.30, F2 0.03, F3 0.04, F4 0.11 μB.", "This is the lowest state found from 11 collinear starts. On the structure relaxed from parallel spins, rougher runs with fewer k-points give the states these energies in meV per magnetic atom, by the share of Ag1–Ag1 pairs that are opposed: none at 3.01 Å and all at 6.93 Å, −8.5; parallel, 0; all at 3.01 Å and all at 6.93 Å, +0.7; no moments, +21. With the full k-points, and relaxed only where that promised a gain, the best other state lies within 0.1 meV per magnetic atom of it. The atoms that count as magnetic here are half of the Ag."], "run_times": {"this_calculation": ["VASP, r²SCAN single point (12 atoms, 30 k-points, spin-polarised, light settings): 6.0 min on 4 vCPUs (Intel Xeon).", "VASP, r²SCAN single point, 16 runs: from 2.1 min (12 atoms, 120 k-points, light settings) to 23 min (12 atoms, 288 k-points, spin-polarised) on 16 vCPUs, summing to 2.9 h.", "VASP, r²SCAN single point (24 atoms, 144 k-points, spin-polarised): 47 min on 32 vCPUs (AMD EPYC).", "The learned potential PET-OMat, finite-difference Hessian to precondition DFT's relaxation (12 atoms): 8 s on 4 vCPUs (AMD EPYC).", "VASP, r²SCAN relaxation (12 atoms, 120 k-points, spin-polarised, 3 steps): 13 min on 32 vCPUs (Intel Xeon).", "VASP, r²SCAN single point with band energies (12 atoms, 288 k-points, bands at 394 k-points, spin-polarised): 35 min on 32 vCPUs (AMD EPYC).", "Together these used 97 vCPU-hours."]}}], "notes_on_the_results": {"notes": ["By their coarse meshes of k-points, the list's energies can be several meV off.", "The magnetic order is undecided, since the lowest states are too close to rank with confidence. One of them has a net moment of 1.0 μB per formula unit, and the values are for another. Spins are opposed in all of the Ag1–Ag1 pairs at 3.00 Å and in all at 3.44 Å. The spins form alternating (010) layers, 2.6 to 3.2 Å apart. The pairs that F bridges at over 140° are Ag–F–Ag at 4.37 Å (176°), all parallel.", "This is the lowest state found from 11 collinear starts. The list's distances and energies, per magnetic atom, are from rougher runs with fewer k-points, on the structure relaxed from parallel spins. With the full k-points, and relaxed only where that promised a gain, this state lies 0.2 meV per magnetic atom below parallel spins. Relaxing this order promised next to no gain, so its structure is the one to which the parallel start relaxed. The atoms that count as magnetic here are half of the Ag.", "The ground state's Fermi level lies about 0.6 eV below a gap of about 1.0 eV, with 1 hole between them for every 12 atoms."]}}